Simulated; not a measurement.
{"formula": "TiS2", "space_group": "R-3m", "property": "Raman spectrum", "method": {"name": "harmonic modes at Γ, from force constants by displacements in r²SCAN+rVV10, and Born charges and Raman tensors by perturbation theory in r²SCAN, with Placzek's formula for a powder's areas at 532 nm and 300 K, off resonance", "program": "The DFT code, with our own scripts for the modes, their symmetries and their areas", "known_error": "In our tests on 40 insulators, half of 110 measured Raman lines were met within 1.4%, and nine in ten within 7%."}, "notes": ["Strongest means of largest area. Widths aren't calculated, and a narrow line may stand taller.", "Wavevectors q are in the reciprocal axes of the conventional cell."], "caution": "Some of these results are doubtful; see the notes after them.", "structure": {"cell": {"a": 3.41, "c": 18.91}, "sites": [["Ti", "3a", 0, 0, 0], ["S", "6c", 0, 0, 0.4076]], "relaxed_in": "r²SCAN+rVV10", "starting_structure": "a calculated one from the Materials Project"}, "values": {"lines_allowed_by_symmetry": 2, "strongest_line_cm-1": null, "strongest_line_percent_of_area": null, "strongest_line_efficiency_1e-9_per_cm_per_sr": null, "total_efficiency_1e-9_per_cm_per_sr": null, "lines": [{"frequency_cm-1": 247, "symmetry": "Eg", "area_percent_of_strongest": null, "kinetic_energy_and_motion": "S 100%"}, {"frequency_cm-1": 343, "symmetry": "A1g", "area_percent_of_strongest": null, "kinetic_energy_and_motion": "S 100%"}], "optical_modes_by_where_symmetry_allows_them": {"Raman": "A1g + Eg", "infrared": "A2u + Eu"}, "mean_electronic_permittivity": 14.28}, "measured": ["Measured on TiS2 (P-3m1): electronic permittivity 13.7 (in the basal plane, infrared reflectivity)."], "ground_state": {"method": "r²SCAN+rVV10", "program": "dft", "energy_above_hull_meV_per_atom": 27, "magnetic_order": "none"}, "notes_on_the_results": {"notes": ["In r²SCAN+rVV10 the crystal has almost no gap, so any laser would be in resonance.", "In r²SCAN+rVV10 the least direct gap is only 0.60 eV, under our limit of 0.7 eV, below which a response of third order depends strongly on the gap, and may not be converged. So the lines' areas are unsettled, and nothing that rests on them counts as a value.", "By the unsettled areas, the line of largest area, at 343 cm⁻¹ and of symmetry A1g, has an efficiency of 24147 × 10⁻⁹ per cm and steradian, and 77% of the area of all the lines. Together, they have 31190 × 10⁻⁹ per cm and steradian.", "In the vibration at 343 cm⁻¹, with the largest move of an atom taken as 0.1 Å, the first-order changes of length include +0.06 Å for Ti–S (2.42 Å long).", "With a least direct gap of only 0.60 eV in r²SCAN+rVV10, the Raman strengths are rough, and in our test a gap of 1.2 eV gave ZnO the wrong strongest line. They grow fast as a gap narrows, so any error in the gap shows in them, and a laser of 2.33 eV that is near the real gap, or above it, gives other strengths, by resonance.", "Its harmonic spectrum, by frozen waves, has a mode of 38i cm⁻¹ at q = (1/2, 0, 1/2), so the crystal may distort at 0 K, and all of this is for the undistorted structure.", "The remaining notes are on the crystal's structure and ground state.", "The crystal's relaxation moved far from the starting structure.", "The crystal lies 27 meV per atom above another structure of this formula, one from the Materials Project in space group P-3m1.", "In r²SCAN+rVV10, a gap as narrow as this crystal's is often half the real one, or less."]}, "run_times": {"this_property": ["r²SCAN+rVV10 finite-difference Γ-point phonons with their ground state (3 atoms, 722 k-points): 12 s on 16 vCPUs (AMD EPYC).", "r²SCAN DFPT permittivity and Born charges with their ground state (3 atoms, 722 k-points, 3,136-point k-mesh for the density and further k-points of its own for the field's response): 64 s on 4 vCPUs (AMD EPYC).", "r²SCAN DFPT Raman tensors and χ⁽²⁾ with their ground state (3 atoms, 7×7×7 k-mesh, 15×15×15 k-mesh for the density and further k-points of its own for the field's response): 89 s on 16 vCPUs (AMD EPYC).", "Together these used 31 vCPU-minutes."]}}